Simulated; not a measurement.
{"formula": "La4Br5Cl", "space_group": "C2/m", "property": "orbital make-up of the electronic states", "method": {"name": "r²SCAN+rVV10, with Löwdin's projections of the states", "program": "our DFT code", "known_error": "In our tests on 61 crystals, our DFT code and VASP agreed within 0.05 eV on a centre and 1 point on a share nine times in ten, but another choice of orbitals often changes a share by 10 to 60% of itself, and typically moves a centre by 0.1 eV, or by 0.3 for an early metal's d and 0.7 for a metal's p."}, "notes": ["Our DFT code projects the states on free atoms' orbitals, made orthogonal by Löwdin's method, and our own script averages over energy, so counts and shares are approximate.", "A shell's centre is the mean energy of the middle 80% of its filled states, over all its element's atoms, and its marks are the means around their 10% and 90% points. Its count includes its share of the bonds, so a formally empty shell has one too.", "Energies are from the Fermi level, and states are counted down to −12 eV, or −17 for La 5d, Br 4p and Cl 3p. A shell may have gaps between its marks, so its centre is a mean and needn't be a level. Weight in a distant band can pull a mark far out, and the centre too.", "Densities of states are of both spins, and are converged to about 5%, except beside narrow peaks and in dips. Those at the Fermi level are averaged over about 0.1 eV, so beside a steep edge they take in its tail.", "The rest of the states lies in shells that aren't named, such as most elements' outer s, or in no orbital, as between the atoms. Most metals' empty p shells aren't projected on, so their neighbours' counts and shares take in part of that weight.", "The d shell of La is wide enough to take in part of the neighbours' states, so its weight in the filled states and at the Fermi level can be too high.", "The f shell of La is empty in the free atom, so its count is mixed in from other states, and its weight in the filled states and at the Fermi level depends much on the projection.", "These states are calculated without spin–orbit coupling, which would split Br 4p."], "structure": {"cell": {"a": 18.686, "b": 3.957, "c": 8.733, "beta": 107.2}, "sites": [["La", "4i", 0.1572, 0, 0.5743], ["La", "4i", 0.497, 0, 0.7299], ["Br", "2a", 0, 0, 0], ["Br", "4i", 0.3281, 0, 0.6924], ["Br", "4i", 0.3337, 0, 0.1518], ["Cl", "2c", 0, 0, 0.5]], "relaxed_in": "r²SCAN+rVV10", "starting_structure": "a calculated one from the Alexandria database"}, "values": {"filled_shells": {"La 5d": {"electrons_per_atom": 2.1, "centre_eV": -2.85, "lower_mark_eV": -7.1, "upper_mark_eV": -0.3}, "La 4f": {"electrons_per_atom": 0.2, "centre_eV": -2.32, "lower_mark_eV": -6.5, "upper_mark_eV": -0.1}, "Br 4p": {"electrons_per_atom": 5.2, "centre_eV": -5.44, "lower_mark_eV": -6.3, "upper_mark_eV": -4.6}, "Cl 3p": {"electrons_per_atom": 4.9, "centre_eV": -7.74, "lower_mark_eV": -7.9, "upper_mark_eV": -6.9}}, "states_at_the_fermi_level_per_eV_per_atom": 0.32, "mean_states_per_eV_per_atom_in_ranges_from_the_fermi_level": {"−1.5 to 0 eV": 0.36, "−0.3 to 0 eV": 0.33, "0 to 0.3 eV": 0.49, "0 to 1.5 eV": 1.77}, "shares_at_the_fermi_level_percent": {"La 5d": 69, "La 4f": 18, "Br 4p": 4, "Cl 3p": 2, "the rest": 6}, "states_at_the_fermi_level_per_eV_per_atom_of_its_element": {"La 5d": 0.55, "La 4f": 0.15, "Br 4p": 0.028, "Cl 3p": 0.067}}, "ground_state": {"method": "r²SCAN+rVV10", "program": "our DFT code", "energy_above_hull_meV_per_atom": 45, "magnetic_order": "none"}, "notes_on_the_results": {"notes": ["Within 1.5 eV of the Fermi level the density of states, per eV and atom and averaged over about 0.1 eV, is highest (7.55) at the upper end of that range. Within 1.5 eV of the Fermi level it is lowest (0.27) at −0.85 eV."]}, "run_times": {"this_property": ["Our DFT code, r²SCAN+rVV10 single point with density of states (10 atoms, 405 k-points, 2,312-point k-mesh for the density of states): 87 s on 16 vCPUs (AMD EPYC)."]}}